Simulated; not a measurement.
{"material": "amorphous SiO₂/largely crystalline HfO₂ with an oxide layer of 75% Ti and 25% Pm", "family": "dipole layers between amorphous silica and largely crystalline hafnia", "design": {"dopant": "Ti", "codopant": "Pm", "share": 25}, "added_cations_1e14_per_cm2": {"Pm": 1.81, "Ti": 5.44}, "method": "Learned potentials made this structure. NEP89 quenched the two films, and PET-MAD relaxed them, and then, with every mass set to 25 u, melted the middle of the stack at 5000 K, held it at 3200 K for 4.5 ps, cooled it to 1400 K in 9 ps and then to 100 K, and relaxed it. r²SCAN in our DFT code at 500 eV (PAW, Γ point, dipole correction) then relaxed it for up to 12 steps, towards 0.12 eV/Å. Atoms tagged 0 stayed where the potentials put them, and those tagged 2 moved as one body. The undoped stacks' and crystalline oxides' values were calculated beforehand in our DFT code, with the same PAW files. A threshold shift is the vacuum step of a blank, which is the same stack with a layer of HfO₂, less this stack's. The learned potential is poor for open 4f shells, so it melted La in place of Pm, and only the DFT relaxation tells the two apart. There Pm is trivalent, with its 4f electrons held in the core, so their levels are left out of the gap.", "check_against_measurements": "This method missed its check: for six elements, differences between mean shifts were 0.32 V off, where 0.25 was allowed and predicting no change gives 0.44. That supports a large change's direction, and not its size. The other quantities are unchecked. No measured shift was compared for Pm. Measured with Ti alone, in other stacks: about +0.25 V for 1 nm of its oxide (Maeng et al., Applied Physics Letters 96, 082905, 2010).", "limits": "There is no silicon channel, gate metal or fixed charge, and the layer was put at the interface by hand. The potentials have no explicit long-range electrostatics. PET-MAD's energies favour large dipoles more than r²SCAN's do, so it probably exaggerates differences between layers. The slab's free faces can set its gap. The melt's height is fixed by an assumed volume for each oxide, which the added thickness mostly repeats.", "note": "This is one small glass. Its step scatters from glass to glass by 0.6 to 1.2 V, depending on the layer, so only the mean of many is a prediction. A state's shares are as our DFT code divides it among the atoms, and another division would give other shares.", "caution": "Some of these results are doubtful; see the notes after them.", "zero_of_the_shifts": "The blank only adds HfO₂ to HfO₂, which should shift nothing, yet its vacuum step lies 0.26 ± 0.05 V from that of the stack with no layer, for an unknown cause. So the zero of these shifts is unsure by about that much, and those from the blank were mostly more negative than the measured ones. This layer's mean shift is negative from the blank and positive from the stack with no layer, so the calculation doesn't show which way it moves a threshold.", "threshold_shift_of_all_cells_V": {"mean": -0.133, "standard_error": 0.073, "cells": 127, "mean_from_the_stack_with_no_layer": 0.135}, "r2SCAN": {"vacuum_step_hafnia_less_silica_eV": -1.353, "slab_gap_eV": 3.41, "highest_filled_state_shares": {"Si": 0.0, "O": 0.96, "Hf": 0.04, "Ti": 0.0, "Pm": 0.0}, "lowest_empty_state_shares": {"Si": 0.01, "O": 0.17, "Hf": 0.01, "Ti": 0.82, "Pm": 0.0}, "threshold_shift_V": -0.263, "largest_force_left_eV_per_angstrom": 0.065, "dopants": {"Pm": {"effective_coordination_number": 4.64, "oxygen_bond_angstrom": 2.327, "share_of_its_oxygens_on_Si": 0.6, "share_of_its_oxygens_on_Hf": 0.3}, "Ti": {"effective_coordination_number": 4.47, "oxygen_bond_angstrom": 1.875, "share_of_its_oxygens_on_Si": 0.46, "share_of_its_oxygens_on_Hf": 0.42}}, "Si_O_Si_bridges": 40, "oxygens_on_one_Si": 16, "O_O_bonds": 0}, "structure_from_the_learned_potentials": {"cell_angstrom": [10.5, 10.5, 29.0], "elements": "Si O Si O O O O O O Si O O O O Si Si O Si O Si O O O O Si O Si Si O O Si O O Si Si Si O O O Si O Si O O O Si Si Si Si O O O O O O O O O O O Si Si O O Si O O Si O O O O Hf O O O O O O O O O O O Hf Hf Hf O Hf O O O O O Hf Hf O O Hf O Hf O O O Hf O O O O Hf Hf O O Hf O O O O Hf Hf O O Hf Hf O O Hf O O Hf O O O Hf Hf O O O Hf O Hf O Hf O O O O O Ti Ti O Pm O O O Pm Ti O O O O Ti O Ti O Ti O", "tags": "11101010110010101110000110000110000010011010110111100110111000100001110011112122211211121222111221212222121122212221211121121112211112211221222211111111111111111111111", "positions_angstrom": [[6.634, 9.192, 11.048], [0.161, 0.978, 10.677], [9.428, 6.957, 13.819], [9.895, 1.526, 6.381], [6.024, 2.164, 12.337], [2.95, 8.216, 5.658], [6.265, 9.639, 12.566], [3.954, 6.67, 9.083], [0.72, 5.242, 16.268], [10.16, 1.316, 12.209], [7.539, 0.433, 5.612], [5.524, 9.154, 5.583], [1.489, 7.123, 12.02], [8.316, 4.594, 8.024], [2.586, 1.439, 16.179], [4.426, 3.384, 8.906], [3.555, 3.226, 12.911], [7.273, 4.352, 9.271], [1.983, 2.737, 10.517], [0.412, 2.685, 6.923], [1.203, 8.597, 7.57], [1.874, 0.763, 8.548], [1.94, 2.366, 6.507], [7.499, 5.623, 10.253], [7.803, 6.454, 11.604], [10.326, 4.081, 6.358], [7.068, 9.426, 6.054], [8.041, 10.284, 8.653], [0.317, 2.795, 8.552], [5.232, 8.802, 10.307], [1.089, 10.261, 14.399], [9.375, 7.399, 7.604], [2.1, 6.208, 7.153], [9.219, 7.242, 5.986], [4.06, 9.236, 6.313], [2.875, 1.327, 7.358], [1.488, 1.247, 14.979], [3.12, 4.274, 8.578], [8.546, 5.795, 5.661], [7.507, 2.574, 11.892], [3.133, 2.894, 15.839], [1.636, 7.568, 6.38], [7.63, 7.962, 11.098], [5.764, 4.244, 8.553], [7.561, 3.133, 10.348], [4.448, 2.274, 11.934], [8.265, 1.59, 6.489], [4.071, 8.276, 9.328], [1.442, 7.561, 10.499], [4.554, 2.973, 10.459], [7.436, 10.268, 10.136], [0.289, 7.352, 5.453], [3.415, 0.221, 6.314], [9.338, 6.441, 12.232], [2.642, 8.574, 10.07], [9.588, 9.929, 8.317], [6.838, 6.056, 12.847], [3.939, 0.725, 12.024], [0.0, 0.084, 13.234], [7.849, 1.303, 8.068], [10.303, 8.498, 8.367], [2.657, 5.803, 8.627], [1.56, 6.039, 9.796], [7.112, 9.356, 7.686], [8.732, 4.411, 6.48], [4.313, 8.902, 7.864], [8.168, 8.371, 5.452], [1.093, 1.786, 9.602], [8.369, 8.158, 14.111], [0.052, 8.132, 9.922], [4.19, 2.051, 8.004], [7.878, 3.098, 5.987], [2.304, 2.1, 19.465], [0.456, 7.257, 14.334], [7.809, 0.012, 15.476], [2.299, 8.84, 17.681], [0.689, 4.391, 23.547], [2.983, 7.712, 15.479], [4.19, 4.391, 23.547], [0.69, 9.64, 23.548], [9.442, 1.982, 21.538], [6.013, 6.068, 17.905], [4.136, 1.21, 19.845], [7.69, 9.639, 23.547], [6.04, 7.35, 19.418], [7.53, 4.7, 17.968], [6.047, 1.898, 19.378], [4.192, 9.639, 23.547], [2.515, 7.601, 19.393], [5.941, 9.957, 21.728], [5.939, 1.984, 21.538], [9.442, 9.956, 21.727], [0.6, 3.256, 19.79], [9.963, 3.157, 17.583], [4.216, 8.964, 16.588], [2.44, 8.489, 23.118], [4.187, 7.199, 23.485], [8.926, 5.659, 14.65], [9.441, 3.24, 23.12], [7.694, 8.504, 18.962], [4.191, 5.824, 22.017], [7.693, 4.39, 23.548], [7.693, 7.198, 23.488], [4.192, 1.95, 23.494], [9.466, 2.025, 19.32], [2.44, 4.708, 21.729], [7.669, 6.085, 19.935], [1.78, 1.269, 17.613], [9.441, 4.704, 21.725], [5.941, 3.239, 23.121], [9.441, 8.488, 23.119], [4.042, 5.245, 16.362], [0.691, 7.198, 23.491], [4.192, 0.577, 22.022], [2.435, 7.235, 21.534], [6.104, 0.68, 17.826], [0.691, 1.949, 23.493], [5.512, 4.237, 14.429], [1.114, 7.321, 16.33], [9.459, 7.28, 19.37], [2.442, 1.987, 21.539], [6.359, 8.647, 16.407], [0.61, 9.916, 18.069], [2.441, 3.241, 23.122], [0.676, 6.064, 19.909], [0.717, 0.716, 19.82], [0.742, 4.716, 18.317], [5.942, 4.707, 21.729], [5.942, 7.232, 21.536], [7.574, 10.009, 17.51], [7.728, 0.782, 19.926], [2.18, 6.339, 17.926], [0.7, 8.612, 19.674], [7.692, 0.574, 22.02], [0.69, 5.826, 22.018], [9.362, 0.461, 17.882], [3.997, 7.855, 12.68], [7.691, 1.948, 23.49], [0.692, 0.577, 22.021], [4.162, 6.119, 19.818], [7.693, 5.824, 22.018], [9.444, 7.232, 21.536], [5.941, 8.489, 23.117], [2.442, 9.96, 21.73], [4.491, 8.442, 18.661], [7.791, 3.194, 19.259], [9.326, 5.663, 18.141], [7.656, 4.116, 16.07], [4.252, 9.664, 12.973], [7.195, 4.795, 14.192], [2.739, 3.84, 18.532], [1.628, 4.341, 11.949], [7.992, 3.611, 13.085], [0.182, 2.734, 12.833], [2.711, 5.522, 13.854], [9.939, 3.547, 15.342], [6.963, 9.26, 14.627], [2.35, 9.508, 13.645], [4.981, 9.536, 14.616], [8.538, 1.352, 12.09], [5.463, 3.625, 18.397], [4.238, 4.966, 18.098], [0.685, 9.487, 15.763], [2.536, 7.377, 13.582], [3.694, 0.308, 16.311], [3.785, 4.265, 14.8], [10.096, 8.107, 17.525]]}, "structure_after_r2SCAN": {"cell_angstrom": [10.5, 10.5, 29.0], "elements": "Si O Si O O O O O O Si O O O O Si Si O Si O Si O O O O Si O Si Si O O Si O O Si Si Si O O O Si O Si O O O Si Si Si Si O O O O O O O O O O O Si Si O O Si O O Si O O O O Hf O O O O O O O O O O O Hf Hf Hf O Hf O O O O O Hf Hf O O Hf O Hf O O O Hf O O O O Hf Hf O O Hf O O O O Hf Hf O O Hf Hf O O Hf O O Hf O O O Hf Hf O O O Hf O Hf O Hf O O O O O Ti Ti O Pm O O O Pm Ti O O O O Ti O Ti O Ti O", "tags": "11101010110010101110000110000110000010011010110111100110111000100001110011112122211211121222111221212222121122212221211121121112211112211221222211111111111111111111111", "positions_angstrom": [[6.589, 9.239, 10.989], [0.09, 1.042, 10.636], [9.34, 7.036, 13.716], [9.895, 1.526, 6.381], [5.959, 2.19, 12.355], [2.95, 8.216, 5.658], [6.224, 9.675, 12.5], [3.954, 6.67, 9.083], [0.641, 5.252, 16.061], [10.09, 1.387, 12.158], [7.539, 0.433, 5.612], [5.524, 9.154, 5.583], [1.418, 7.023, 11.961], [8.316, 4.594, 8.024], [2.547, 1.467, 16.01], [4.426, 3.384, 8.906], [3.466, 3.227, 12.85], [7.26, 4.349, 9.252], [2.005, 2.715, 10.505], [0.412, 2.685, 6.923], [1.203, 8.597, 7.57], [1.874, 0.763, 8.548], [1.94, 2.366, 6.507], [7.462, 5.632, 10.207], [7.733, 6.506, 11.522], [10.326, 4.081, 6.358], [7.068, 9.426, 6.054], [8.041, 10.284, 8.653], [0.317, 2.795, 8.552], [5.148, 8.879, 10.308], [1.068, 10.286, 14.235], [9.375, 7.399, 7.604], [2.1, 6.208, 7.153], [9.219, 7.242, 5.986], [4.06, 9.236, 6.313], [2.875, 1.327, 7.358], [1.55, 1.266, 14.743], [3.12, 4.274, 8.578], [8.546, 5.795, 5.661], [7.433, 2.615, 11.886], [3.12, 2.926, 15.761], [1.636, 7.568, 6.38], [7.558, 7.992, 10.96], [5.764, 4.244, 8.553], [7.521, 3.141, 10.338], [4.392, 2.281, 11.9], [8.265, 1.59, 6.489], [4.031, 8.28, 9.318], [1.392, 7.516, 10.464], [4.564, 2.997, 10.451], [7.4, 10.328, 10.118], [0.289, 7.352, 5.453], [3.415, 0.221, 6.314], [9.259, 6.503, 12.146], [2.586, 8.538, 10.047], [9.588, 9.929, 8.317], [6.744, 6.155, 12.756], [3.888, 0.736, 11.934], [-0.061, 0.127, 13.129], [7.849, 1.303, 8.068], [10.303, 8.498, 8.367], [2.657, 5.803, 8.627], [1.526, 6.001, 9.762], [7.112, 9.356, 7.686], [8.732, 4.411, 6.48], [4.313, 8.902, 7.864], [8.168, 8.371, 5.452], [1.093, 1.793, 9.593], [8.301, 8.249, 13.994], [0.009, 8.11, 9.917], [4.19, 2.051, 8.004], [7.878, 3.098, 5.987], [2.186, 2.14, 19.256], [0.367, 7.331, 14.205], [7.689, 0.096, 15.347], [2.213, 8.878, 17.509], [0.564, 4.45, 23.329], [2.903, 7.726, 15.338], [4.066, 4.451, 23.329], [0.565, 9.7, 23.329], [9.317, 2.041, 21.32], [5.896, 6.129, 17.693], [4.013, 1.258, 19.64], [7.565, 9.699, 23.328], [5.936, 7.398, 19.208], [7.409, 4.765, 17.817], [5.918, 1.961, 19.165], [4.067, 9.699, 23.329], [2.389, 7.644, 19.201], [5.816, 10.016, 21.509], [5.814, 2.043, 21.32], [9.317, 10.016, 21.508], [0.476, 3.297, 19.58], [9.848, 3.175, 17.364], [4.122, 8.994, 16.439], [2.315, 8.549, 22.9], [4.062, 7.259, 23.267], [8.823, 5.761, 14.567], [9.316, 3.3, 22.902], [7.592, 8.542, 18.776], [4.066, 5.884, 21.799], [7.568, 4.45, 23.33], [7.568, 7.258, 23.27], [4.067, 2.009, 23.276], [9.351, 2.066, 19.09], [2.315, 4.768, 21.511], [7.546, 6.114, 19.716], [1.679, 1.302, 17.402], [9.317, 4.764, 21.507], [5.816, 3.299, 22.903], [9.317, 8.548, 22.9], [3.933, 5.335, 16.188], [0.566, 7.258, 23.273], [4.067, 0.637, 21.804], [2.31, 7.295, 21.316], [5.964, 0.762, 17.615], [0.567, 2.009, 23.275], [5.42, 4.299, 14.282], [1.024, 7.352, 16.166], [9.356, 7.328, 19.152], [2.318, 2.047, 21.321], [6.282, 8.703, 16.278], [0.514, 9.966, 17.856], [2.316, 3.301, 22.904], [0.562, 6.111, 19.697], [0.606, 0.766, 19.607], [0.626, 4.741, 18.11], [5.817, 4.767, 21.511], [5.817, 7.292, 21.317], [7.452, 10.098, 17.381], [7.597, 0.807, 19.681], [2.068, 6.368, 17.746], [0.577, 8.661, 19.473], [7.567, 0.634, 21.802], [0.565, 5.886, 21.8], [9.266, 0.491, 17.681], [3.958, 7.809, 12.581], [7.566, 2.008, 23.271], [0.567, 0.636, 21.803], [4.048, 6.162, 19.614], [7.568, 5.883, 21.8], [9.319, 7.292, 21.318], [5.816, 8.549, 22.899], [2.317, 10.02, 21.512], [4.391, 8.505, 18.506], [7.677, 3.233, 19.064], [9.224, 5.702, 17.941], [7.56, 4.17, 15.92], [4.2, 9.643, 12.827], [7.08, 4.893, 14.103], [2.632, 3.883, 18.359], [1.604, 4.311, 11.903], [7.931, 3.701, 13.028], [0.103, 2.823, 12.782], [2.583, 5.496, 13.742], [9.762, 3.697, 15.177], [6.876, 9.321, 14.51], [2.278, 9.474, 13.462], [4.877, 9.541, 14.481], [8.47, 1.404, 12.097], [5.353, 3.694, 18.217], [4.111, 5.02, 17.925], [0.648, 9.554, 15.612], [2.49, 7.364, 13.471], [3.649, 0.339, 16.183], [3.693, 4.293, 14.681], [10.006, 8.136, 17.323]]}, "notes_on_the_results": {"known_limit": "Where our DFT code holds a lanthanide's 4f shell in the core, it uses pslibrary's PAW files with an added f projector. That projector was set by agreement with VASP, so a repeat in VASP isn't wholly independent. "}, "run_times": ["melt and quench of 2 cells with the learned potential PET-MAD, 64 runs (167 atoms): 2,032 to 8,424 s each on 4 vCPUs (AMD EPYC, Intel Xeon).", "r²SCAN relaxation in our DFT code, 128 runs (167 atoms): 123 to 1,285 s each on 16 vCPUs (AMD EPYC, Intel Xeon).", "HSE06 single point in our DFT code, 4 runs (167 atoms): 502 to 1,219 s each on 16 vCPUs (AMD EPYC, Intel Xeon)."]}